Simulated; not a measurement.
{"formula": "Ti3Hg", "space_group": "Pm-3m", "property": "surface energy and work function", "of": {"face": "(1 1 1)", "termination": "Ti3Hg, with Ti3Hg at 2.40 Å beneath it as cut"}, "method": {"name": "r²SCAN on a slab", "program": "dft", "known_error": "In our r²SCAN tests on four faces of Fe and Ni, work functions were 0.25 to 1.0 eV too low, and Fe's mean surface energy matched measurement; other magnets' are untested."}, "notes": ["The slab was started in the crystal's magnetic order, and no other was tried at the face.", "The surface stress is rough: in our test on one face of a metal, it went from 0.8 to 1.9 N/m with the mesh and the thickness.", "The moments are sizes, for each element's outermost atoms, however deep those lie. Each is within a sphere whose radius is about 0.4 of its atom's shortest bond, so a change in that bond at the face changes the value by that alone.", "The cut breaks 20.0 Ti–Hg (2.94 Å) and 20.0 Ti–Ti (2.94 Å) bonds per nm², for the two new faces together.", "The slab is bare and stoichiometric. A learned potential (PET-OMat) chose its cut and starting positions, from which r²SCAN relaxed it. A reconstruction may have been missed, and no other thickness was tried.", "The values leave out spin–orbit coupling.", "The remaining notes are on the crystal's structure and ground state.", "A real form can lie above another if it is made at high pressure or temperature. DFT can also misrank two forms, as r²SCAN puts rutile above anatase, and hcp Co above bcc.", "r²SCAN can give a metal moments that are too large, or that the real one lacks, and can choose the wrong order."], "caution": "The crystal's structure or ground state is in some doubt; see the notes after the results.", "values": {"surface_energy_J_per_m2": 1.79, "work_function_eV": 4.4, "tensile_surface_stress_averaged_over_directions_N_per_m": 0.9, "outer_atoms_move_out_from_slab_middle_A": {"Ti": -0.06, "Hg": 0.02}, "moment_within_spheres_of_topmost_atoms_μB": {"Ti": 1.36}, "their_moment_within_spheres_in_the_crystal_μB": {"Ti": 1.13}}, "structure": {"cell": {"a": 4.16}, "sites": [["Ti", "3c", 0, 0.5, 0.5], ["Hg", "1a", 0, 0, 0]], "relaxed_in": "r²SCAN", "starting_structure": "a calculated one from the Materials Project", "slab": {"atoms": 20, "thickness_A": 12.0, "surface_cell": {"a": 5.88, "b": 5.88, "gamma": 60.0}}}, "ground_state": {"method": "r²SCAN", "program": "dft", "energy_above_hull_meV_per_atom": 35, "magnetic_order": "ferromagnetic"}, "notes_on_the_results": {"notes": ["The remaining notes are on the crystal's structure and ground state.", "The crystal lies 35 meV per atom above another structure of this formula, a measured one (COD 1523041) in space group Pm-3n."]}, "run_times": {"this_property": ["The learned potential PET-OMat, first guess at the structure, which DFT may not use (4 atoms): 8 s on 4 vCPUs (Intel Xeon).", "The learned potential PET-OMat, screening and relaxations of candidate slabs, 3 runs (at most 96 atoms): from 24 s (1 face) to 98 s (8 faces) on 16 vCPUs (AMD EPYC), summing to 2.7 min.", "r²SCAN relaxation in a fixed cell, 4 runs (spin-polarised, cell with vacuum): from 17 s (20 atoms, 49 k-points, 4 steps) to 68 s (32 atoms, 35 k-points, 7 steps) on 16 vCPUs (AMD EPYC), summing to 2.5 min.", "r²SCAN single point, 5 runs (spin-polarised): from 25 s (12 atoms, 169 k-points, cell with vacuum) to 2.2 min (32 atoms, 70 k-points, cell with vacuum) on 16 vCPUs, summing to 4.7 min.", "r²SCAN single point, 3 runs (4 atoms, spin-polarised): from 23 s (2,704 k-points) to 1.7 min (2,990 k-points) on 4 vCPUs (Intel Xeon), summing to 3.2 min.", "Together these used 2.9 vCPU-hours.", "These runs were for 4 cuts of its faces together."]}}